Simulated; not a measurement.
{"formula": "HfGaAl", "space_group": "Imma", "property": "optical response and colour of a metal", "method": {"name": "r²SCAN", "program": "dft", "known_error": "In our tests on 21 metals, its reflectance near 633 nm missed the measured one by 4 percentage points in the median, but by 19 to 28 in copper, TiN and AuAl₂, and in an earlier test by 38 in VN."}, "notes": ["The spectrum is that of independent particles, without local fields or spin–orbit coupling. The free electrons' damping isn't calculated, but taken as 0.1 eV. The transitions between bands are smeared by 0.1 eV, and their lifetimes, which would smooth peaks and dips, are left out.", "A reflectance is a flat surface's at normal incidence, and the colour is that of its mirror reflection in daylight. They and ε are means over polarisations. The film is free-standing and has that mean ε, and the sunlight is AM1.5G. The sphere is far smaller than the wavelength, and a value for a range is a mean over photon energy.", "The lowest plasmon is taken as the first energy at which ε₁ rises through zero with an ε₂ under 2, or under 5 if that zero is sharp. The strongest peak of energy loss can lie far higher. Over 8 eV ε₁ often grazes zero, so the plasmon can be many eV wide, and another zero could have counted. Its energy hasn't been tested against measurement."], "values": {"unscreened_plasma_energy_of_free_electrons_eV": 2.41, "least_unscreened_plasma_energy_over_polarisations_eV": 2.32, "polarisation_of_plasmon_and_onset": "none, as they are those of the mean ε", "lowest_plasmon_eV": 17.01, "interband_onset_eV": null, "reflectance_percent": {"450 nm": 56, "550 nm": 59, "633 nm": 59, "650 nm": 59}, "permittivity_at_633_nm": {"ε1": 7.3, "ε2": 33}, "interband_ε2": {"0.5 eV": 57, "0.75 eV": 44, "1 eV": 31, "1.25 eV": 29, "1.5 eV": 32, "2 eV": 33, "3 eV": 22, "5 eV": 13}, "colour_CIELAB": {"L*": 81, "a*": 0, "b*": 2, "C*": 2}, "sunlight_absorbed_by_an_opaque_piece_percent": 42, "daylight_through_a_10_nm_film_percent": 14, "width_of_hyperbolic_range_eV": 0.0, "absorption_of_a_small_sphere_in_water_um2_per_um3": {"400 to 700 nm": 9.7, "700 to 1350 nm": 3.3}, "mean_interband_ε2_from_800_to_2500_nm": 37}, "structure": {"cell": {"a": 5.23, "b": 5.211, "c": 7.365}, "sites": [["Hf", "4e", 0, 0.25, 0.6215], ["Ga", "4a", 0, 0, 0], ["Al", "4c", 0.25, 0.25, 0.25]], "relaxed_in": "r²SCAN", "starting_structure": "a calculated one from the Alexandria database"}, "ground_state": {"method": "r²SCAN", "program": "dft", "energy_above_hull_meV_per_atom": 27, "magnetic_order": "none"}, "notes_on_the_results": {"notes": ["The free electrons' plasma energy is 2.41 eV (2.3 along a, 2.6 along b and 2.3 along c). The mean ε₁ first rises through zero at 0.46 eV, but with an ε₂ of 68 that is too damped to count as a plasmon. The lowest zero that is sharp, or has little loss, is the plasmon at 17.01 eV.", "Up to 8 eV, the mean ε₂ of the transitions between bands has a local peak of 37 at 1.7 eV. It is already over 1 at 0.3 eV, the lowest energy that is looked at, so no onset is given. A clear window, in which it stays under 1 just above the plasmon, is looked for only where the plasmon lies under 5 eV.", "At 633 nm, depending on the polarisation, it reflects 57% along a, 61% along b and 58% along c, a contrast of 4 points.", "The absorption of a small sphere of it in water has no strong, clear peak between 0.5 and 5 eV, but rises to 37 μm² per μm³ by 5 eV. The sphere's plasmon needs ε₁ near −3.5 and a small ε₂.", "From 2.32 eV to 3.03 eV, ε₁ is negative for one polarisation and positive for another, and that is the widest of several such stretches. But to count as hyperbolic it has to be larger in size than ε₂ in both, and no such range is 0.05 eV wide. Within that stretch it comes nearest at 2.60 eV, where ε is 2.7 + 25i along a, −1.0 + 23i along b and 0.21 + 25i along c."]}, "run_times": {"this_property": ["r²SCAN single point with independent-particle optics (6 atoms, 576 k-points, 288-point k-mesh for the optics, 84 bands, k·p interpolation between the k-points): 74 s on 4 vCPUs (Intel Xeon)."]}}